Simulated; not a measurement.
{"formula": "BiAlCl6", "space_group": "P2_1/c", "property": "refractive index and optical absorption", "method": {"name": "r²SCAN with spin–orbit coupling, by independent particles, with the shift that would give HSE06's gap without the coupling, and without excitons, local fields or phonons", "program": "dft", "known_error": "In our tests it missed 15 measured gaps of compounds of Tl, Pb or Bi by 0.4 eV on average, mostly too low, and eight refractive indices were 4% too high."}, "notes": ["Each transition is smeared by 0.1 eV, which limits how well an onset is placed.", "Local fields would lower the index and the absorption most for light polarised perpendicular to its layers. In our tests on four layered semiconductors, that index less the one within the layers was 0.2 to 0.6 too high, so a large birefringence may be half the real one, and a small one many times too small or of the wrong sign.", "The remaining notes are on the crystal's structure and ground state.", "Without spin–orbit coupling, the gap in r²SCAN+rVV10 of a compound of Pb, Bi or Po can be far wider than the real one, as it is in PbTe and Bi₂Te₃.", "With spin–orbit coupling a gap in r²SCAN+rVV10 is usually too narrow, so it needn't be nearer the real one than the gap without."], "structure": {"cell": {"a": 7.638, "b": 11.821, "c": 10.083, "beta": 93.3}, "sites": [["Bi", "4e", 0.1896, 0.0375, 0.1518], ["Al", "4e", 0.5014, 0.2296, 0.7769], ["Cl", "4e", 0.0171, 0.571, 0.178], ["Cl", "4e", 0.009, 0.6379, 0.5432], ["Cl", "4e", 0.2539, 0.2109, 0.6665], ["Cl", "4e", 0.2814, 0.6632, 0.8261], ["Cl", "4e", 0.4799, 0.5938, 0.1752], ["Cl", "4e", 0.506, 0.1304, 0.9555]], "relaxed_in": "r²SCAN+rVV10", "starting_structure": "a measured one from the Crystallography Open Database"}, "values": {"refractive_index_at_long_wavelengths": 1.87, "electronic_permittivity": 3.51, "refractive_index_at_589_nm": 1.93, "refractive_index_at_589_nm_by_polarisation": {"at 34° from a": 1.89, "along b": 1.94, "at 38° from c": 1.96}, "birefringence_at_long_wavelengths": 0.053, "birefringence_at_589_nm": 0.066, "abbe_number": 20, "onset_of_direct_absorption_at_1_per_μm_eV": 4.26, "onset_above_band_gap_eV": 0.18, "onset_of_direct_absorption_at_10_per_μm_eV": 4.28, "direct_absorption_at_589_nm_per_μm": 0, "efficiency_of_an_ideal_solar_cell_0.5_μm_thick_by_direct_absorption_percent": 0.0}, "ground_state": {"method": "r²SCAN+rVV10", "program": "dft", "energy_above_hull_meV_per_atom": 12, "magnetic_order": "none"}, "notes_on_the_results": {"notes": ["Every transition is moved up by 0.75 eV, which without the coupling would make the least direct gap 5.03 eV, as in HSE06. The coupling narrows r²SCAN's least direct gap by 0.77 eV, to 3.51 eV, which the shift makes 4.26 eV. It narrows r²SCAN's band gap by 0.80 eV, and the same change turns the 4.89 eV in HSE06 into 4.09 eV.", "All polarisations reach 1 per μm together, at 4.26 eV.", "Up to 11 eV, the mean ε₂, smoothed, has peaks of 3.8 at 4.8 eV and 4.9 at 6.7 eV.", "Without the coupling, by the same functional and shift, absorption would reach 1 per μm at 5.03 eV, which is 0.14 eV above its band gap of 4.89 eV; the spread between polarisations would be 0.08 eV; the index at 589 nm would be 1.89; the Abbe number would be 26.2; a film's efficiency would be 0.0%."]}, "run_times": {"this_property": ["r²SCAN single point (32 atoms, 12 k-points): 28 s on 4 vCPUs (AMD EPYC).", "r²SCAN single point (32 atoms, 54 k-points): 21 s on 16 vCPUs (AMD EPYC).", "r²SCAN single point with band energies, 2 runs (32 atoms, 12 k-points): 17 s (bands at 22 k-points) and 31 s (bands at 53 k-points) on 16 vCPUs (AMD EPYC).", "HSE06 single point with band energies (32 atoms, 8 k-points, bands at 5 k-points): 51 s on 32 vCPUs (AMD EPYC).", "r²SCAN+SOC single point with band energies (32 atoms, 12 k-points, with a search for the band edges over many further k-points): 44 s on 16 vCPUs (AMD EPYC).", "r²SCAN+SOC single point with independent-particle optics (32 atoms, 20 k-points, 160-point k-mesh for the optics, 320 empty bands): 55 min on 32 vCPUs (AMD EPYC).", "r²SCAN single point with independent-particle optics, 2 runs (32 atoms, 160 empty bands): 7.9 min (20 k-points, 160-point k-mesh for the optics) and 12 min (24 k-points) on 16 vCPUs (AMD EPYC).", "Together these used 36 vCPU-hours."]}}